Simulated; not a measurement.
{"formula": "HgAs2O6", "space_group": "P-31m", "property": "relaxed structure and formation energy", "method": {"name": "r²SCAN", "program": "dft", "known_error": "On oxides and halides in our tests, it missed measured formation enthalpies by 0.07 eV per atom and volumes by 1% on average. Its competing phases and elements may have used any of our builds. Put on one zero, their energies agreed within 0.13 meV per atom in nine of ten, but about one magnetic run in fifty ended in another state."}, "notes": ["A learned potential took the relaxation's first steps, and DFT finished it. No distortion of lower symmetry was looked for, except any that an order of spins or orbitals brings, so the crystal may be unstable against one.", "The values with spin–orbit coupling rest on a further run, with no atom moved. All the others leave it out.", "The hull is built from a list of measured and predicted phases of these elements, in the same method. Most of those were relaxed by a learned potential and then loosely by DFT, which in a few left the potential's cell as it was.", "Our list of phases has no other structure of this formula, so none was compared.", "The gap in r²SCAN is typically 20 to 30% too narrow, by our tests."], "values": {"formation_energy_eV_per_atom": -1.137, "energy_above_hull_meV_per_atom": 0, "cohesive_energy_eV_per_atom": 3.72, "band_gap_eV": 1.5, "gap_is_direct": false, "least_direct_gap_eV": 2.23, "density_g_per_cm3": 7.16, "volume_Å3_per_atom": 11.5, "magnetic_order": "none", "formation_energy_with_spin_orbit_eV_per_atom": -1.13, "band_gap_with_spin_orbit_eV": 1.44, "least_direct_gap_with_spin_orbit_eV": 2.16, "dimensions_of_bonding": 3, "is_polar": false, "nearest_neighbours_Å": {"As–O": 1.84, "Hg–O": 2.38}, "neighbours": {"Hg": "6 O at 2.38 Å [HgO₆ octahedron, angles 85 to 95°]", "As": "6 O at 1.84 Å [AsO₆ octahedron, angles 80 to 97°]", "O": "2 As at 1.84 Å (100° apart) and 1 Hg at 2.38 Å"}, "lowest_mixture_of_other_formulas": [{"formula": "As2O5", "space_group": "P2_12_12_1", "share_of_atoms": 0.518, "formation_energy_eV_per_atom": -1.209, "structure_is_from": "the Materials Project"}, {"formula": "Hg3(AsO4)2", "space_group": "P2_1/c", "share_of_atoms": 0.481, "formation_energy_eV_per_atom": -0.946, "structure_is_from": "the Materials Project"}], "energy_above_that_mixture_meV_per_atom": -55}, "measured": ["Measured at an unlisted temperature: a = 4.850 Å and c = 4.985 Å (Mormann and Jeitschko, Zeitschrift für Kristallographie - New Crystal Structures 215, 471, 2000; COD 8101392). The relaxed volume is 1.9% larger. In the measured cell, the relaxed fractional coordinates put every atom within 0.01 Å of its measured place.", "Measured: volume 11.28 Å³/atom (293 K, diffraction)."], "structure": {"cell": {"a": 4.87, "c": 5.039}, "sites": [["Hg", "1a", 0, 0, 0], ["As", "2d", "1/3", "2/3", 0.5], ["O", "6k", 0.379, 0, 0.2968]], "relaxed_in": "r²SCAN", "before_relaxation": {"source": "a measured one from the Crystallography Open Database", "space_group": "P-31m", "cell": {"a": 4.85, "c": 4.985}, "sites": [["Hg", "1a", 0, 0, 0], ["As", "2d", "1/3", "2/3", 0.5], ["O", "6k", 0.38, 0, 0.2955]]}}, "notes_on_the_results": {"notes": ["Through its 6 O, Hg shares corners with 12 As. Through its 6 O, As shares edges with 3 As, and corners with 6 Hg.", "The formation energy is relative to solid Hg, black As (not its usual form) and O₂ molecules.", "The relaxed crystal is itself among the listed phases, one from the Materials Project, and the Materials Project or the COD lists a sample in its space group.", "No moments survive from a start with parallel spins.", "The band gap is indirect, from a point near k = (0.33, 0.33, 0.14) to Γ. The least direct gap lies at Γ. Here k is in the reciprocal axes of the conventional cell."]}, "run_times": {"relaxation_and_ground_state": ["r²SCAN single point, 3 runs (9 atoms): from 4 s (5×5×5 k-mesh, spin-polarised) to 7 s (8×8×8 k-mesh) on 4 vCPUs (Intel Xeon 6975P-C), summing to 15 s.", "r²SCAN relaxation (9 atoms, 5×5×5 k-mesh, 5 steps): 5 s on 4 vCPUs (Intel Xeon 6975P-C).", "r²SCAN single point with band energies, 4 runs (9 atoms, 5×5×5 k-mesh): from 5 s (bands at 45 k-points) to 9 s (bands at 96 k-points) on 4 vCPUs, summing to 26 s.", "r²SCAN+SOC single point with band energies (9 atoms, 4×4×4 k-mesh, bands at 9 k-points): 25 s on 4 vCPUs (AMD EPYC 7R43).", "Together these used 4.7 vCPU-minutes."]}}